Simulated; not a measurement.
{"formula": "LiZnN", "space_group": "F-43m", "property": "band gap under pressure", "method": {"name": "r²SCAN, from cells of slightly less and more volume with the shape and atoms relaxed, at 0 K", "program": "dft", "known_error": "In our tests of r²SCAN on nine mostly stiff crystals without moments, the gap's dE/d ln V was on average 1.0 eV from the measured one and its dE/dP 7 meV per GPa, though a soft crystal's error per GPa can be many times that."}, "caution": "The crystal's structure or ground state is in some doubt; see the notes after the results.", "values": {"gap_slope_with_pressure_meV_per_GPa": 35.9, "gap_slope_with_log_volume_eV": -4.61, "least_direct_gap_slope_with_log_volume_eV": -4.61, "hydrostatic_bulk_modulus_GPa": 129}, "structure": {"cell": {"a": 4.863}, "sites": [["Li", "4a", 0, 0, 0], ["Zn", "4b", 0.5, 0.5, 0.5], ["N", "4c", 0.25, 0.25, 0.25]], "relaxed_in": "r²SCAN", "starting_structure": "a measured one from the Crystallography Open Database"}, "ground_state": {"method": "r²SCAN", "program": "dft", "energy_above_hull_meV_per_atom": 0, "band_gap_eV": 1.05, "magnetic_order": "none"}, "notes_on_the_results": {"notes": ["With 2% less and more volume (steps of 0.02 in ln V), and the shape and atoms relaxed, the pressure changes by +2.68 and −2.46 GPa, which is a bulk modulus of 129 GPa.", "The r²SCAN gap changes by +93 meV when squeezed and by −92 meV when stretched, so dE/d ln V is −4.61 eV and dE/dP is 35.9 meV per GPa.", "The gap stays direct, so the least direct gap has nearly the same slope.", "The remaining notes are on the crystal's structure and ground state.", "Learned potentials relaxed some other structures of this formula and put them higher, and DFT didn't calculate them, so one may still be lower.", "At its size, the gap in r²SCAN is typically 20 to 40% too narrow, by our tests, and can be under half the real one."]}, "run_times": {"this_property": ["r²SCAN relaxation in a fixed cell, 3 runs (3 atoms, 11×11×11 k-mesh, 1 step): 4 to 6 s each on 4 vCPUs (AMD EPYC), summing to 15 s.", "r²SCAN single point with band energies, 3 runs (3 atoms, bands at 47 k-points): from 5 s (7×7×7 k-mesh) to 6 s (9×9×9 k-mesh) on 4 vCPUs (AMD EPYC), summing to 16 s.", "Together these used 2.1 vCPU-minutes."]}}